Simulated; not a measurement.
{"property": "binding energies and charge levels of a defect pair", "host": "α-quartz SiO₂", "formula": "SiO2", "space_group": "P3_221", "defect": "As on a site of Si next to an interstitial F", "symbol": "As_Si–F_i", "method": "The defects' values and the gaps are calculated by DFT, and not measured. The main ones are the hybrid HSE06's, with PBE0's and r²SCAN's beside them where those were obtained. The program is the DFT code, a plane-wave PAW code, at 420 eV, with one mean-value k-point in each supercell. In every functional the cell is held at r²SCAN's lattice, and the host's sites and the distances between them are r²SCAN's. At each charge r²SCAN relaxed many starts in the small cell (sites, bonds made or broken, spins and random moves), and the best of those in the main cell. HSE06 then relaxed the best few at the charges that might be stable, with further starts where a carrier might settle on one atom. PBE0, whose gap is wider, relaxed HSE06's lowest states again. Charged cells have Kumagai and Oba's correction (Phys. Rev. B 89, 195205), by our own code, with the static permittivity. Band edges are the perfect crystal's in the same functional, a hybrid's from a coarse mesh plus r²SCAN's change to a fine one, and they aren't shifted to the measured gap. As a check of the size, r²SCAN's lowest structures were relaxed again in the large cell. There is no spin–orbit coupling, dispersion term or vibrational energy. Each run's spin is collinear and fixed. Open shells with no net spin were tried only on dangling bonds in a covalent crystal, or where some moments had turned over by themselves. Holes on separate anions were mostly tried only with parallel spins, so their net spin is undecided.", "known_error": "Against 60 measured levels of pairs, most of them in Si and none a deep one in an oxide, this method's HSE06 missed by 0.09 eV on average and by at most 0.42, so close levels or spins may be in the wrong order, and 14 of the 60 came out metastable or at or beyond a band's edge. Against 18 measured binding energies HSE06 missed by 0.21 eV on average and by at most 0.74, nearly always binding too strongly. Other functionals' values weren't checked against measurements. Levels in wide-gap oxides and nitrides are probably less sure, since they move with the share of exact exchange. The large cell moved about 95% of r²SCAN's levels and bindings by 0.09 eV or less, though it tends to move a layered host's further. Searching 61 defects again, with three times the random moves, found a lower state in HSE06 for 5 of them, by 0.2 to 0.5 eV, and at 7 of 183 stable charges.", "definitions": "The two parts are nearest neighbours of their kinds of site, and an interstitial lies beside its partner or on an atom beside it. A binding energy is the separate parts' energy less the pair's, so it's positive where they attract. At a fixed charge the parts share it in the cheapest way that their counted states allow, which may leave a hole (h⁺) or an electron (e⁻) to the crystal. At a given Fermi level each has its own stable charge, and electrons come and go at that level. A neutral defect is the lowest of its neutral state and its charged ones with their carriers given to the crystal, at the band's edge or self-trapped. Each charge has the lowest sites, shape and spin that were found for it, so a level may join states on unlike sites. Levels are thermodynamic. Stable charges, structures and unlabelled values are HSE06's. A level at or just beyond an edge is of a localised state, and may lie inside the real gap, above all where HSE06's is too narrow. Another functional's values are for the same charges, from its own valence band, and may lie outside its own gap. They're left out where no such state was obtained in it, or its lowest isn't counted. A state isn't counted if a carrier has over 30% of its weight spread on the far half of the atoms, so shallow, hydrogen-like levels are missing, and such a donor or acceptor shows as charged across the gap. Nor is one in which the host breaks down at an extreme charge, by joining its anions with more holes than the parts bring or by further atoms leaving their sites, though most that have a milder charge's shape do count, as do most pairs with v_O at +2. Such states weren't searched in full. A state's energy is its cell's less the perfect cell's, with its electrons exchanged at the valence band's top and no reservoir for its atoms. Its nearest atoms are in Å from its middle. An atom's moment is the spin in its share of the cell, which can be a neighbour's dangling bond's. A small v is a vacancy.", "notes_with_values_in_HSE06_unless_they_name_another_method": ["Some of these results are doubtful; see the notes after them."], "band_gap_eV": {"HSE06": 7.78, "PBE0": 8.55, "r2SCAN": 6.6}, "binding_energies": {"at_fixed_charge": [{"reaction": "As_Si(+1) + F_i(0) → As_Si–F_i(+1)", "binding_eV": {"HSE06": 0.02, "PBE0": 0.01}}, {"reaction": "As_Si(+1) + F_i(-1) → As_Si–F_i(0)", "binding_eV": {"HSE06": 1.85, "PBE0": 1.85, "r2SCAN": 1.84, "r2SCAN_in_the_large_cell": 1.85}}, {"reaction": "As_Si(-1) + F_i(-1) → As_Si–F_i(-2)", "binding_eV": {"HSE06": -0.47, "PBE0": -0.47, "r2SCAN": -0.47, "r2SCAN_in_the_large_cell": -0.35}}], "by_fermi_level_in_HSE06": [{"fermi_level": "the valence band's top", "reaction": "As_Si(+1) + F_i(+1) + e⁻ → As_Si–F_i(+1)", "binding_eV": {"HSE06": -0.87}}, {"fermi_level": "mid-gap", "reaction": "As_Si(+1) + F_i(-1) → As_Si–F_i(0)", "binding_eV": {"HSE06": 1.85}}, {"fermi_level": "the conduction band's bottom", "reaction": "As_Si(-1) + F_i(-1) → As_Si–F_i(-2)", "binding_eV": {"HSE06": -0.47}}], "between_neutral_defects_in_HSE06": {"binding_eV": {"HSE06": 4.25}, "with_their_carriers_in_the_crystal": []}}, "stable_charges_in_HSE06": [1, 0, -2], "charge_transition_levels": [{"transition": "(+1/0)", "above_valence_band_eV": {"HSE06": 0.21, "PBE0": 0.61}, "below_conduction_band_in_HSE06_eV": 7.57}, {"transition": "(0/-2)", "above_valence_band_eV": {"HSE06": 5.55, "PBE0": 5.94, "r2SCAN": 4.62, "r2SCAN_in_the_large_cell": 4.57}, "below_conduction_band_in_HSE06_eV": 2.23}], "levels_of_metastable_charges_between": [{"transition": "(0/-1)", "above_valence_band_eV": {"HSE06": 5.69, "r2SCAN": 4.66}, "below_conduction_band_in_HSE06_eV": 2.09}, {"transition": "(-1/-2)", "above_valence_band_eV": {"HSE06": 5.41, "r2SCAN": 4.58}, "below_conduction_band_in_HSE06_eV": 2.38}], "parts_alone": {"As_Si": {"stable_charges_in_HSE06": [1, -1], "charge_transition_levels": [{"transition": "(+1/-1)", "above_valence_band_eV": {"HSE06": 4.39, "PBE0": 4.78, "r2SCAN": 3.46, "r2SCAN_in_the_large_cell": 3.47}, "below_conduction_band_in_HSE06_eV": 3.39}], "levels_of_metastable_charges_between": [{"transition": "(+1/0)", "above_valence_band_eV": {"HSE06": 4.45, "PBE0": 4.84, "r2SCAN": 3.43, "r2SCAN_in_the_large_cell": 3.41}, "below_conduction_band_in_HSE06_eV": 3.34}, {"transition": "(0/-1)", "above_valence_band_eV": {"HSE06": 4.33, "PBE0": 4.72, "r2SCAN": 3.5, "r2SCAN_in_the_large_cell": 3.53}, "below_conduction_band_in_HSE06_eV": 3.45}]}, "F_i": {"stable_charges_in_HSE06": [1, 0, -1], "charge_transition_levels": [{"transition": "(+1/0)", "above_valence_band_eV": {"HSE06": 0.88, "PBE0": 1.27, "r2SCAN": -0.11, "r2SCAN_in_the_large_cell": -0.09}, "below_conduction_band_in_HSE06_eV": 6.9}, {"transition": "(0/-1)", "above_valence_band_eV": {"HSE06": 2.05, "PBE0": 2.44, "r2SCAN": 1.3, "r2SCAN_in_the_large_cell": 1.3}, "below_conduction_band_in_HSE06_eV": 5.74}]}}, "states": [{"method": "HSE06", "charge": 2, "stable_for_fermi_levels_eV": null, "net_spin_μB": 0, "structure": "One As lies between the sites, with 4 O at 1.64 to 1.85 Å. One F lies between the sites, with 1 O at 1.41 Å. A 4-fold site of Si is empty, 1.42 Å from the As and 2.05 Å from the F. Those two atoms are 3.32 Å apart.", "energy_eV": {"HSE06": -5021.51}, "of_which_Kumagai_Oba_correction_eV": 1.653}, {"method": "HSE06", "charge": 1, "stable_for_fermi_levels_eV": [0.0, 0.21], "net_spin_μB": 1, "structure": "One F lies between the sites, with 2 O at 1.93 to 2.38 Å and 1 As at 2.35 Å. One As lies on a 4-fold site of Si, with 4 O at 1.67 to 1.69 Å. Those two atoms are 2.35 Å apart. Its largest moments, in μB, are 0.54 on F and 0.40 on O.", "energy_eV": {"HSE06": -5022.319}, "of_which_Kumagai_Oba_correction_eV": 0.466, "nearest_atoms": ["F 0.54 0.44 -0.95", "As -0.54 -0.44 0.95", "O 0.98 -0.14 1.59", "O -1.30 0.98 0.47", "O -0.60 -1.71 -0.14", "O -1.47 -0.99 2.24", "O 2.36 0.41 -1.59"]}, {"method": "HSE06", "charge": 0, "stable_for_fermi_levels_eV": [0.21, 5.55], "net_spin_μB": 0, "structure": "One F lies between the sites, with 1 As at 1.76 Å, 7 O at 2.35 to 3.02 Å and 3 Si at 2.83 to 2.99 Å. One As lies on a 4-fold site of Si, with 4 O at 1.70 to 1.75 Å and 1 F at 1.76 Å. Those two atoms are 1.76 Å apart.", "energy_eV": {"HSE06": -5022.105}, "of_which_Kumagai_Oba_correction_eV": 0, "nearest_atoms": ["F 0.42 0.31 -0.71", "As -0.42 -0.31 0.71", "O 1.00 -0.04 1.60", "O -0.57 -1.79 -0.14", "O -1.46 1.04 0.49", "O -1.34 -0.91 2.07"], "next_state_found": {"method": "HSE06", "higher_by_eV": {"HSE06": 0.18}, "net_spin_μB": 0, "structure": "One As lies on a 4-fold site of Si, with 4 O at 1.71 to 1.74 Å and 1 F at 1.72 Å. One F lies between the sites, with 1 As at 1.72 Å and 6 O at 2.34 to 3.00 Å. Those two atoms are 1.72 Å apart."}}, {"method": "HSE06", "charge": -1, "stable_for_fermi_levels_eV": null, "net_spin_μB": 1, "structure": "One As lies 0.35 Å from a 4-fold site of Si, with 4 O at 1.77 to 1.87 Å and 1 F at 1.84 Å. One F lies between the sites, with 1 As at 1.84 Å, 8 O at 2.51 to 3.02 Å and 3 Si at 2.75 to 3.16 Å. Those two atoms are 1.84 Å apart. Its largest moments, in μB, are 0.42 on As, 0.16 on O, 0.13 on O and 0.13 on O.", "energy_eV": {"HSE06": -5016.413}, "of_which_Kumagai_Oba_correction_eV": 0.243}, {"method": "HSE06", "charge": -2, "stable_for_fermi_levels_eV": [5.55, 7.78], "net_spin_μB": 0, "structure": "One O lies between the sites, with 1 Si at 1.58 Å and 1 As at 1.92 Å. One O lies between the sites, with 2 Si at 1.59 to 1.62 Å. One As lies 0.34 Å from a 4-fold site of Si, with 4 O at 1.81 to 2.08 Å. One F lies between the sites, with 1 Si at 1.72 Å. A 2-fold site of O is empty, 1.58 Å from the O, 1.02 Å from the O and 3.43 Å from the As. A 2-fold site of O is empty, 1.26 Å from the O, 3.37 Å from the O and 1.43 Å from the As. The two empty sites are 2.62 Å apart.", "energy_eV": {"HSE06": -5011.005}, "of_which_Kumagai_Oba_correction_eV": 1.146, "nearest_atoms": ["O 0.17 0.07 -0.58", "O 1.80 1.78 0.29", "As -0.54 -1.71 -0.68", "F -2.06 -0.77 1.16", "Si 0.58 0.82 0.75", "Si 1.93 2.81 -0.92", "Si -3.08 -1.38 2.39", "O -1.63 -1.06 -1.97", "O 0.69 -2.24 -1.92", "O -1.72 -3.42 -0.69", "O 1.93 4.24 -0.17"], "next_state_found": {"method": "HSE06", "higher_by_eV": {"HSE06": 0.56}, "net_spin_μB": 0, "structure": "One As lies 0.49 Å from a 4-fold site of Si, with 4 O at 1.83 to 2.07 Å and 1 F at 1.93 Å. One F lies between the sites, with 1 As at 1.93 Å, 8 O at 2.50 to 2.84 Å and 3 Si at 2.65 to 3.10 Å. Those two atoms are 1.93 Å apart."}}], "search": {"charges_tried": [-4, -3, -2, -1, 0, 1, 2], "r2SCAN_relaxations_in_the_small_cell": 392, "r2SCAN_relaxations_in_the_main_cell": 48, "HSE06_relaxations": 25}, "host_crystal": {"lattice": "relaxed in r²SCAN", "primitive_cell_Å": ["4.9208 0.0000 0.0000", "-2.4604 4.2615 0.0000", "0.0000 0.0000 5.4165"], "atoms_Å": ["Si 2.3079 0.0000 3.6110", "Si -1.1539 1.9987 1.8055", "Si 1.3064 2.2628 0.0000", "O -1.0889 3.1153 2.9720", "O 0.3069 1.7608 1.1665", "O 0.7820 3.6469 4.7775", "O 3.2424 0.6146 2.4444", "O 1.3715 1.1462 4.2499", "O 2.7673 2.5007 0.6389"], "static_permittivity_in_r2SCAN_xx_yy_zz": [4.4, 4.4, 4.6], "supercells": {"small": {"atoms": 72, "nearest_image_Å": 10.1}, "main": {"atoms": 144, "nearest_image_Å": 13, "matrix": [[-2, 1, 0], [-2, -3, 0], [2, 1, 2]], "k_point": [0.23, -0.23, -0.25]}, "large": {"atoms": 288, "nearest_image_Å": 16.9}}}, "notes_on_the_results": {"notes_with_values_in_HSE06_unless_they_name_another_method": ["As_Si–F_i(-2) has more of the host's atoms off their sites than at 0, so its further carriers may be held by the rearranged host as much as by the defect.", "F_i(+1) is metastable: in r²SCAN the same atoms are 0.52 eV lower as another defect, which isn't counted and wasn't itself searched. There: One O lies between the sites, with 1 O at 1.52 Å and 1 Si at 1.65 Å. One F lies 0.48 Å from a 2-fold site of O, with 2 Si at 1.69 to 1.83 Å. Those two atoms are 2.38 Å apart.", "F_i(+1) is metastable: in HSE06 the same atoms are 0.21 eV lower as another defect, which isn't counted and wasn't itself searched. There: One O lies between the sites, with 1 O at 1.45 Å and 1 Si at 1.62 Å. One F lies 0.62 Å from a 2-fold site of O, with 2 Si at 1.72 Å. Those two atoms are 2.37 Å apart. Of the host's other atoms, these have drawn apart: Si–O from 1.61 to 2.31 Å.", "In r²SCAN, at some Fermi levels, the atoms of F_i are lower as another defect of charge +1, which isn't counted. There: One O lies between the sites, with 1 O at 1.52 Å and 1 Si at 1.65 Å. One F lies 0.48 Å from a 2-fold site of O, with 2 Si at 1.69 to 1.83 Å. Those two atoms are 2.38 Å apart."]}, "run_times": ["search of many r²SCAN relaxations, four at a time, in the small cell, 11 runs (72 to 73 atoms): 486 to 1,582 s each on 16 vCPUs (AMD EPYC).", "r²SCAN relaxation, in the main cell, 49 runs: 29 to 255 s each on 8 vCPUs (AMD EPYC, Intel Xeon).", "HSE06 band edges, in the primitive cell (9 atoms): 14 s on 32 vCPUs (AMD EPYC).", "r²SCAN band edges, in the primitive cell, 2 runs (9 atoms): 5 to 16 s each on 32 vCPUs (AMD EPYC).", "HSE06 relaxation, in the main cell, 26 runs: 5 to 22 s each on one H100.", "HSE06 relaxation, in the main cell, which ended unfinished, 2 runs: 25 to 27 s each on one H100.", "r²SCAN relaxation, in the large cell: 27 s on 32 vCPUs (AMD EPYC).", "r²SCAN relaxation, in the large cell, 3 runs: 6 to 11 s each on one H100.", "PBE0 relaxation, in the main cell, 4 runs: 5 to 7 s each on one H100.", "PBE0 band edges, in the primitive cell (9 atoms): 12 s on 32 vCPUs (AMD EPYC)."]}